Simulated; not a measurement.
{"title": "A matched pair for the selective deposition of Mo: MoCl₅, with Hacac as the inhibitor, on Ru(0001) and on SiO₂", "precursor": "MoCl₅ [molybdenum pentachloride]", "inhibitor": "Hacac [acetylacetone (enol)]", "co-reactant": "H₂ [hydrogen]", "series": ["Selective deposition: MoCl₅ [molybdenum pentachloride], after Hacac [acetylacetone (enol)], on two surfaces. The first is each member in turn, and the second is amorphous SiO₂ with 4.1 OH per nm²", "Selective deposition: each precursor, after Hacac [acetylacetone (enol)], on two surfaces. The first is bare Ru(0001), and the second is amorphous SiO₂ with 4.1 OH per nm²", "Selective deposition: MoCl₅ [molybdenum pentachloride], after each inhibitor, on two surfaces. The first is bare Ru(0001), and the second is amorphous SiO₂ with 4.1 OH per nm²"], "method": "Plane-wave PAW DFT, on periodic slabs. Learned potentials quenched any glass and proposed the poses and paths, and r²SCAN+rVV10 refined the lowest, so it gives the structures, bond lengths and charges. The other functionals' energies are single points on those structures, with hybrids only where the slab has a gap. A lower pose or path may exist, and only a few sorts of first reaction were searched. On a layer those were up to three sorts at what is left of the surface, and one attack on the inhibitor.", "known_errors": "Such calculations failed our test of whether they predict a measured selectivity. A kinetic rule, which we fixed beforehand, turned their energies into a call of growth on one surface, on the other, or with no selectivity. It was right for 22 of 50 published cases (44%), where always saying “no selectivity” is right for 25. Of the 25 selective cases it got 6 and had 3 backwards, and it called 9 of the other 25 selective. Where all the functionals agreed it was right for 19 of 38. On 24 further cases it got 11, as does that same guess. This tests the slabs, the energies and that rule together, and says nothing of any one energy's accuracy. The simpler comparisons of rates that are given here weren't tested themselves, and neither they nor the methods' agreement should be read as a forecast of whether or where a film grows. Each surface is one small, ideal patch, which is taken to stay as it is. A rate is that of the most reactive site that was found, however scarce, so a face with few such sites can seem as reactive as one with many. Steps, grain boundaries, dirt, later reactions, the precursor's decomposition in the gas and the growth of nuclei are left out, so a ratio of first steps' rates isn't a film's selectivity. This method's transition states missed our check against measurements: r²SCAN+rVV10 put 18 of 19, mostly of small molecules on silicon and metals, lower against the gas than experiments do, and was off by 0.38 eV on average (76% of their mean size, or 3.7 decades in a rate at 250 °C), and rev-vdW-DF2 by 0.30 eV (59%). A second check judged r²SCAN+rVV10's mean errors by pass marks that we fixed beforehand. Its measurements are mostly of small molecules, and its desorptions mostly of weakly bound ones, near 200 K. The 55 free-energy barriers to desorption from metals were 22% off, mostly too high, which passes, but is no better than guessing one value for all (rev-vdW-DF2 was 30% off, mostly too low, and misses). Without Au and Ag r²SCAN+rVV10's error is 32%, which would miss. The 31 on bare oxides and graphite were 18% off, which passes (rev-vdW-DF2 was 29% off, and misses). The 20 prefactors of desorption were 1.5 decades off, mostly too high, which only just passes, but is no better than guessing one value for all. The 16 free-energy barriers to a first reaction on metals were 26% off, mostly too low, which misses (rev-vdW-DF2 was 26% off, mostly too low, and misses). The 14 free-energy barriers to a layer's decomposition on metals were 51% off, mostly too high, which misses, and is no better than guessing one value for all (rev-vdW-DF2 was 50% off, and misses). The worst was four times too high, in a perfect layer that left its fragments no free site, and 3 more layers gave no value. The 10 chances that a precursor reacts at a collision were 4.2 decades off, too high in 8, which misses, and is no better than guessing one value for all (rev-vdW-DF2 was 4.0 decades off, too high in 8, and misses). About half of those references are our estimates from the dose that saturates a face, whereas the calculation is for its best site. The 12 chances that H₂ or CH₄ reacts at a collision with a metal were 1.6 decades off, too high in 12, which passes (rev-vdW-DF2 was 1.0 decades off, too high in 10, and passes). The 43 full layers' densities were 27% off, which misses. On metals the outcome was right for 42 of 43 molecules that react on heating, and 18 of 27 that leave whole, which misses. Another 5 of its slowest cases hadn't ended. No rate was checked for a precursor of Mo, Ru or Hf, on a native oxide, or for any precursor on a layer. The SiO₂ slab isn't in its lowest form. The values here count from the slab as it was prepared, unless they say otherwise.", "definitions": "Energies are electronic ones, in eV, with no zero-point term. A binding energy, a top and a reaction energy count from the surface and the molecule apart, and are negative where they lie lower. A reaction's top is its highest saddle, or what stands in for one, and its products may lie higher still. Its barrier is that top above the whole molecule's bound state, as it's given. No barrier was searched between that state and the gas or a path's start, so the desorption barrier is taken as the binding's size. A reaction's values are those of the site where its path was followed, and its product may lie lower at another. A table of the fastest reaction's rates takes each method's own fastest at each temperature. But on a layer each reaction's way in from the gas was followed too, and gives the top where it's the harder step. A layer's loss counts from the intact layer, with any co-reactant apart. It's that of one of the better-held molecules, so a weaker one may go sooner, and the last ones later. A method that has no value for it is given r²SCAN+rVV10's in the fates. Those and the uptakes are a freshly dosed layer's, before any co-reactant. A star marks what is bound to the surface, and ·H a molecule or ligand that has taken up a hydrogen.", "rates": {"about": "Rates are by transition-state theory, from each named method's energies on r²SCAN+rVV10's structures, with a value for each temperature. The spread is the range of the methods' logarithms. rev-vdW-DF2 and optB88-vdW are close kin, so their agreement shows little. Gases are ideal, with their translation, rigid rotation, symmetry number and spin. Calculated vibrations are r²SCAN+rVV10's harmonic ones, of the whole molecule and of the surface's light atoms that it engages. A small imaginary one counts as real, and any under 50 cm⁻¹ is raised to that. Vibrations from the clean face are r²SCAN+rVV10's harmonic ones for the same sort of state without the inhibitor, so they leave out any entropy that crowding takes. Estimated vibrations come from a rule of ours, which turns a gas's rigid motions into soft vibrations and is fitted to calculated ones, so their prefactors are only typical ones. On 919 calculated states, most of them outside that fit, it misses the free energy's thermal part by 12% on average (about 13-fold in a rate at 280 °C), and by far more with bulky ligands, so it's shifted to match a like calculated state where there is one. Every site is taken to cover 0.2 nm², to match the calculated one, to ignore its neighbours and to trap each molecule that strikes it while it's empty. Desorption follows from that by detailed balance. “At once” marks a constant over kT/h, about 10¹³ s⁻¹, where this theory fails and no spread is given. A reaction's rate is how fast an unreacted site is converted for good, if that were its only reaction. A product can fall back until its by-product leaves, or until a further step uses it up, which is assumed to take a second. Only the time that a site spends unreacted is counted, unless a reaction's note says otherwise, so a rate can exceed that step's. A layer's group that leaves as a molecule counts as lost only once it's in the gas. An H atom that splits off an arriving molecule on a metal is assumed not to return. The rate includes the wait for a molecule, so it can't exceed the collisions, and methods that all reach that limit may still differ on the barrier. Tunnelling, other conformers and a weakly bound molecule's free gliding are left out, so the spread isn't the whole error. These are single steps on an ideal face, and not rates of growth.", "celsius": [250, 400, 550], "pressures_Pa": {"precursor": 10, "inhibitor": 100, "co-reactant": 100}}, "surfaces": {"Ru(0001)": {"is": "bare Ru(0001)", "work_function_eV": {"r²SCAN+rVV10": 5.15}}, "SiO₂": {"is": "amorphous SiO₂ with 4.1 OH per nm²", "note": "This is one patch of 1.5 nm² of one glass, whose sites differ from each other and from other patches'. It has strained small rings, and hollows about 5 Å deep.", "slab's_band_edges_from_the_vacuum_eV": {"r²SCAN+rVV10": {"highest_filled": -8.15, "lowest_empty": -1.93}, "HSE06-D3(BJ)": {"highest_filled": -9.09, "lowest_empty": -1.75}}}}, "precursor_on_the_clean_surfaces": {"Ru(0001)": {"cell": "1.01 nm², 64 atoms before the gas, 3×3 k-points and 510 eV", "whole_molecule": {"held_by": "3 bonds between its Mo and the face's Ru and 6 bonds between its Cl and the face's Ru", "shortest_distances_Å": {"its Mo to the face's Ru": 2.47, "its Cl to the face's Ru": 2.39}, "its_most_stretched_bond": "Mo–Cl, by 16%", "bader_charge_of_the_bound_molecule_e": -1.02, "binding_energy_eV": {"r²SCAN+rVV10": -5.96, "rev-vdW-DF2": -5.23, "optB88-vdW": -5.1, "spread": "0.86 eV (14%)"}, "vibrations": "calculated", "desorption": {"log10_prefactor_per_second_at_400_C": 18.1, "log10_rate_constant_per_second": {"r²SCAN+rVV10": [-37.9, -25.4, -17.5], "rev-vdW-DF2": [-30.9, -19.9, -13.0], "optB88-vdW": [-29.7, -19.0, -12.2], "spread": [8.2, 6.4, 5.3]}}}, "fastest_reaction_by_r²SCAN+rVV10_at_400_C": {"equation": "MoCl₅ → MoCl₄* + Cl*", "doubts": ["Some of these results are doubtful; see the notes after them."], "sort": "scission of its Mo–Cl bond", "lengths_at_its_top_Å": {"Mo–Cl, parting": 3.09}, "bader_charge_of_the_gas's_atoms_at_its_end_e": -1.36, "reaction_energy_eV": {"r²SCAN+rVV10": -6.77, "rev-vdW-DF2": -5.88, "optB88-vdW": -5.75, "spread": "1.02 eV (15%)"}, "vibrations": "calculated", "log10_prefactor_per_second_at_400_C": 12.7, "notes_on_the_results": {"doubts": ["Its reaction energy is that of a lower form of the product, to which no way was calculated."]}}}, "SiO₂": {"whole_molecule": {"held_by": "1 bond between its Mo and the face's O and 1 hydrogen bond between its Cl and the face's H", "shortest_distances_Å": {"its Mo to the face's O": 2.28, "its Cl to the face's H": 2.11}, "bader_charge_of_the_bound_molecule_e": -0.04, "binding_energy_eV": {"r²SCAN+rVV10": -1.08, "rev-vdW-DF2": -0.9, "optB88-vdW": -1.18, "HSE06-D3(BJ)": -1.15, "spread": "0.28 eV (26%)"}, "vibrations": "calculated", "desorption": {"log10_prefactor_per_second_at_400_C": 17.6, "log10_rate_constant_per_second": {"r²SCAN+rVV10": [8.3, 10.4, 11.7], "rev-vdW-DF2": [10.0, 11.7, 12.8], "optB88-vdW": [7.4, 9.7, 11.1], "HSE06-D3(BJ)": [7.6, 9.9, 11.3], "spread": [2.6, 2.0, 1.7]}}}, "fastest_reaction_by_r²SCAN+rVV10_at_400_C": {"equation": "O–H* + MoCl₅ → O–MoCl₄* + HCl", "doubts": ["Some of these results are doubtful; see the notes after them."], "sort": "exchange of its Cl with the face's O–H", "lengths_at_its_top_Å": {"O–H, parting": 1.83, "H–Cl, forming": 1.31, "Mo–O, forming": 1.96}, "reaction_energy_with_the_by_product_in_the_gas_eV": {"r²SCAN+rVV10": -0.2, "rev-vdW-DF2": -0.15, "optB88-vdW": -0.4, "HSE06-D3(BJ)": -0.35, "spread": "0.25 eV (125%)"}, "the_same_with_the_product_settled_to_a_lower_form_which_the_rates_do_not_use_eV": {"r²SCAN+rVV10": -0.67, "rev-vdW-DF2": -0.5, "optB88-vdW": -0.65, "HSE06-D3(BJ)": -0.72, "spread": "0.22 eV (33%)"}, "desorption_barrier_of_the_by_product_eV": {"r²SCAN+rVV10": 0.34, "rev-vdW-DF2": 0.31, "optB88-vdW": 0.4, "HSE06-D3(BJ)": 0.37, "spread": "0.09 eV (26%)"}, "vibrations": "calculated", "log10_prefactor_per_second_at_400_C": 13.3, "notes_on_the_results": {"doubts": ["Another proposed path, which might be lower, came to nothing in DFT."]}}, "other_reactions": [{"equation": "MoCl₅ → MoCl₄* + Cl*", "no_result": "DFT followed it, but its top, its product or its rate was unsound, so its values are left out. As calculated it wasn't clearly faster than those that are given, though it might be."}]}}, "inhibitor_on_the_clean_surfaces": {"Ru(0001)": {"cell": "1.01 nm², 64 atoms before the gas, 3×3 k-points and 540 eV", "whole_molecule": {"held_by": "4 bonds between its C and the face's Ru, 2 bonds between its O and the face's Ru and 1 bond between its H and the face's Ru", "shortest_distances_Å": {"its C to the face's Ru": 2.18, "its O to the face's Ru": 2.11, "its H to the face's Ru": 1.83}, "its_most_stretched_bond": "C–H, by 9%", "bader_charge_of_the_bound_molecule_e": -0.6, "binding_energy_eV": {"r²SCAN+rVV10": -2.17, "rev-vdW-DF2": -1.67, "optB88-vdW": -1.52, "spread": "0.65 eV (30%)"}, "vibrations": "calculated", "desorption": {"log10_prefactor_per_second_at_400_C": 19.7, "log10_rate_constant_per_second": {"r²SCAN+rVV10": [-1.1, 3.6, 6.5], "rev-vdW-DF2": [3.7, 7.3, 9.5], "optB88-vdW": [5.1, 8.4, 10.4], "spread": [6.2, 4.8, 3.9]}}}, "fastest_reaction_by_r²SCAN+rVV10_at_400_C": {"equation": "Hacac → C₅H₇O₂* + H*, by C–H scission", "doubts": ["Some of these results are doubtful; see the notes after them."], "sort": "scission of one of its C–H bonds", "lengths_at_its_top_Å": {"C–H, parting": 1.39}, "bader_charge_of_the_gas's_atoms_at_its_end_e": -1.01, "vibrations": "calculated", "log10_prefactor_per_second_at_400_C": 13.0, "notes_on_the_results": {"doubts": ["Its reaction energy is that of a lower form of the product, to which no way was calculated."]}}, "other_reactions": [{"equation": "Hacac → acac* + H*, by O–H scission", "doubts": ["Some of these results are doubtful; see the notes after them."], "notes_on_the_results": {"doubts": ["Its reaction energy is that of a lower form of the product, to which no way was calculated."]}}]}, "SiO₂": {"whole_molecule": {"held_by": "1 hydrogen bond between its O and the face's H", "shortest_distances_Å": {"its O to the face's H": 1.67}, "bader_charge_of_the_bound_molecule_e": 0.05, "binding_energy_eV": {"r²SCAN+rVV10": -1.15, "rev-vdW-DF2": -1.07, "optB88-vdW": -1.32, "HSE06-D3(BJ)": -1.18, "ωB97M-V": -1.15, "spread": "0.25 eV (22%)"}, "vibrations": "calculated", "desorption": {"log10_prefactor_per_second_at_400_C": 17.9, "log10_rate_constant_per_second": {"r²SCAN+rVV10": [7.9, 10.2, 11.5], "rev-vdW-DF2": [8.7, 10.8, 12.1], "optB88-vdW": [6.3, 8.9, 10.5], "HSE06-D3(BJ)": [7.6, 9.9, 11.4], "ωB97M-V": [7.9, 10.2, 11.6], "spread": [2.4, 1.9, 1.6]}}}, "fastest_reaction_by_r²SCAN+rVV10_at_400_C": {"equation": "OH* + Hacac → acac* + H₂O", "doubts": ["Some of these results are doubtful; see the notes after them."], "sort": "condensation of its O–H with the face's O–H group", "lengths_at_its_top_Å": {"O–H, parting": 1.37, "Si–O, parting": 1.82, "H–O, forming": 1.07, "Si–O, forming": 1.77}, "desorption_barrier_of_the_by_product_eV": {"r²SCAN+rVV10": 0.53, "rev-vdW-DF2": 0.36, "optB88-vdW": 0.45, "HSE06-D3(BJ)": 0.33, "ωB97M-V": 0.49, "spread": "0.20 eV (38%)"}, "vibrations": "calculated", "log10_prefactor_per_second_at_400_C": 11.8, "notes_on_the_results": {"doubts": ["A stretch of its way has no located saddle, and a higher one may lie there."]}}, "other_reactions": [{"equation": "Hacac → acac* + H*, by O–H scission, opening one of the face's Si–O bonds", "notes_on_the_results": {"doubts": ["At 400 °C its product mostly falls back."]}}]}}, "inhibitor_layers": {"Ru(0001)": {"form": "a layer of C₅H₇O₂ from Hacac, held by C–Ru and O–Ru bonds (Hacac → C₅H₇O₂* + ½ H₂)", "molecules_in_the_cell": 4, "molecules_per_nm2": 2.5, "height_Å": 4.5, "bonds_to_the_face": {"C–Ru": {"for_each_molecule": 3.0, "mean_Å": 2.25}, "O–Ru": {"for_each_molecule": 1.8, "mean_Å": 2.17}}, "share_of_the_face_hidden_from_above": 0.89, "widest_opening_from_above_Å": 1.5, "widest_opening_with_one_missing_Å": 3.9, "energy_of_adding_the_first_eV": {"r²SCAN+rVV10": -2.35, "rev-vdW-DF2": -1.91, "optB88-vdW": -1.8, "spread": "0.55 eV (23%)"}}, "SiO₂": {"doubts": ["Some of these results are doubtful; see the notes after them."], "molecules_in_the_cell": 1, "molecules_per_nm2": 0.7, "height_Å": 4.3, "bonds_to_the_face": {"O–Si": {"for_each_molecule": 2.0, "mean_Å": 1.82}}, "hydrogen_bonds": {"the face's O–H to its O": {"for_each_molecule": 1.0, "mean_Å": 1.97}}, "share_of_the_face_hidden_from_above": 0.24, "widest_opening_from_above_Å": 8.0, "face's_protons_left_in_the_cell": {"O–H": 7}, "energy_of_adding_the_first_eV": {"r²SCAN+rVV10": -1.19, "rev-vdW-DF2": -1.0, "optB88-vdW": -1.19, "HSE06-D3(BJ)": -1.16, "ωB97M-V": -1.25, "spread": "0.25 eV (21%)"}, "notes_on_the_results": {"doubts": ["By r²SCAN+rVV10 this form wouldn't be taken up in 100 s at 100 Pa and then stay for a second, between 100 and 300 °C, so the layer may not form.", "The layer that we call full hides 24% of the face, not counting the face's own groups, and has an opening 8.0 Å wide. One more molecule can be added, and only our criterion on its energy stops the layer there."]}}}, "precursor_on_a_full_layer": {"Ru(0001)": {"cell": "1.57 nm², with 156 atoms in the slab and its layer, 2×2 k-points and a cutoff of 540 eV", "doubts": ["Some of these results are doubtful; see the notes after them."], "whole_molecule": {"held_by": "the charge that it has traded with the surface, with hydrogen bonding of its Cl to an inhibitor's H", "shortest_distances_Å": {"its Cl to an inhibitor's H": 2.56}, "height_of_its_Mo_above_the_undisturbed_layer's_highest_heavy_atom_Å": -0.3, "bader_charge_of_the_bound_molecule_e": -0.86, "binding_energy_eV": {"r²SCAN+rVV10": -2.03, "rev-vdW-DF2": -1.52, "optB88-vdW": -1.78, "spread": "0.51 eV (25%)"}, "vibrations": "estimated", "desorption": {"log10_prefactor_per_second_at_400_C": 16.8, "log10_rate_constant_per_second": {"r²SCAN+rVV10": [-1.4, 2.7, 5.3], "rev-vdW-DF2": [3.6, 6.6, 8.4], "optB88-vdW": [1.0, 4.6, 6.8], "spread": [5.0, 3.9, 3.1]}}}, "notes_on_the_results": {"doubts": ["The whole precursor binds more strongly once it has entered between the inhibitors, which is listed as a reaction.", "The bound precursor is partly or wholly an ion, with no bond to the face or the layer. Such ions repel, so this binding holds only for about one to a cell, and doesn't show that they would fill the sites. No hybrid checked that transfer of charge, which semilocal functionals tend to overstate."]}}, "SiO₂": "It wasn't calculated, since this layer isn't shown to stay at any of these temperatures, by any of the methods."}, "precursor_on_a_layer_with_one_molecule_missing": {"Ru(0001)": {"cell": "1.57 nm², with 142 atoms in the slab and its layer, 2×2 k-points and a cutoff of 540 eV", "not_searched": ["No further reaction was searched, since in the learned potential the precursor reacts freely with the face itself."], "whole_molecule": {"held_by": "bonding of its Cl to the face's Ru", "shortest_distances_Å": {"its Cl to the face's Ru": 2.41}, "height_of_its_Mo_above_the_undisturbed_layer's_highest_heavy_atom_Å": 0.8, "bader_charge_of_the_bound_molecule_e": -1.21, "binding_energy_eV": {"r²SCAN+rVV10": -3.64, "rev-vdW-DF2": -2.65, "optB88-vdW": -2.75, "spread": "0.99 eV (27%)"}, "vibrations": "estimated", "desorption": {"log10_prefactor_per_second_at_400_C": 18.6, "log10_rate_constant_per_second": {"r²SCAN+rVV10": [-15.6, -8.0, -3.2], "rev-vdW-DF2": [-6.1, -0.6, 2.9], "optB88-vdW": [-7.1, -1.4, 2.3], "spread": [9.5, 7.4, 6.1]}}}, "fastest_reaction_by_r²SCAN+rVV10_at_400_C": {"equation": "MoCl₅ → MoCl₄* + Cl*", "sort": "scission of its Mo–Cl bond", "lengths_at_its_top_Å": {"Mo–Cl, parting": 3.07}, "reaction_energy_eV": {"r²SCAN+rVV10": -5.21, "rev-vdW-DF2": -4.65, "optB88-vdW": -4.58, "spread": "0.63 eV (12%)"}, "vibrations": "from the clean face and estimated"}}, "SiO₂": "It wasn't calculated, since this layer isn't shown to stay at any of these temperatures, by any of the methods."}, "comparison": {"about": "These are calculated steps on ideal slabs, and no forecast of whether or where a film grows, even where the methods agree. A rule that we built on such steps called 22 of 50 published cases of selective deposition rightly (44%), where always saying “no selectivity” gets 25. What follows comes from the same states as the rates above. The precursor's uptake is how often an empty site gains it for at least a second. Where the bound molecule stays that long, every collision is assumed to count, less any that a calculated saddle before that state turns back. Otherwise it's the collisions times the chance of its likeliest reaction that leaves its central atom there. It has a range where a product can fall back or carry that atom off, or where the whole molecule, if it ignored its neighbours, would fill most sites but leaves within a second, as the further step that uses that state up takes a second or no time. Where r²SCAN+rVV10 has a by-product leave within that second, its calculated exit is the further step, and gives no range. By our own criterion the inhibitor stays where a lone molecule takes the layer's form within 100 s at 100 Pa, and then can't return to the gas within a second. A form that loses an H to a metal, or an acidic one to a bare metallic nitride's N or a metal's adsorbed O (whose hop to the metal is assumed), stays instead unless it's over 0.2 eV uphill in free energy, with that H adsorbed or gone as H₂ at 0.1 Pa, and always where we lack the H's energy. The layer is then taken to be complete, unless heat removes one of its molecules, or takes one over the top of a scission on a metal (other than a β hydrogen's), within a second, which may only thin it, and the precursor then has no rate. Nor has it where a form that wouldn't last crosses such a top, or loses one of two fragments other than H, sooner than it returns to the gas. Otherwise, where no form stays the surface is taken to be clean, though a few molecules may still break there, and where only another form does, whose layer wasn't calculated, the precursor has no rate. A layer is full by our own cut-off on what a further molecule gains, and a missing molecule's site is as it was before the inhibitor came. Further bonds, cross-links and reactions of a molecule's leftover ligands are left out, and only a few sorts of loss were searched. A form that has given off a by-product is assumed not to return, though on a hydroxylated oxide it might, by taking a neighbouring OH's proton.", "the_inhibitor's_fate": {"Ru(0001)": {"note": "These leave out its decomposition, which has no calculated rate.", "r²SCAN+rVV10": ["stays unless it decomposes", "stays unless it decomposes", "stays but may not fill its layer"], "rev-vdW-DF2": ["stays unless it decomposes", "stays but may not fill its layer", "stays but may not fill its layer"], "optB88-vdW": ["stays unless it decomposes", "stays but may not fill its layer", "stays but may not fill its layer"]}, "SiO₂": {"r²SCAN+rVV10": ["doesn't stay", "doesn't stay", "doesn't stay"], "rev-vdW-DF2": ["doesn't stay", "doesn't stay", "doesn't stay"], "optB88-vdW": ["doesn't stay", "doesn't stay", "doesn't stay"], "HSE06-D3(BJ)": ["doesn't stay", "doesn't stay", "doesn't stay"], "ωB97M-V": ["reacts too slowly to stay", "doesn't stay", "doesn't stay"]}}, "log10_of_the_precursor's_uptake_on_Ru(0001)_over_that_on_SiO₂": {"without the inhibitor": {"r²SCAN+rVV10": [1.0, 1.8, 2.2], "rev-vdW-DF2": [2.0, 2.5, 2.8], "optB88-vdW": [0.0, 0.4, 1.0], "spread": [2.0, 2.1, 1.8]}}, "at_400_C": {"the inhibitor": "By r²SCAN+rVV10, on Ru(0001) the inhibitor stays unless it decomposes, and on SiO₂ it doesn't stay. On Ru(0001) no rate is given for the layer's loss by heat or H₂. On SiO₂ the inhibitor would react in about 10^3.0 s, so a longer dose or a slightly lower barrier would leave some of it.", "without the inhibitor": "By r²SCAN+rVV10, on Ru(0001) the precursor binds by 6.0 eV and stays, and is assumed to be taken up at every collision, which is an upper limit, as any barrier on its way in is left out. On SiO₂ the precursor is taken up by reacting (O–H* + MoCl₅ → O–MoCl₄* + HCl), at about 10^2 s⁻¹. On SiO₂ that reaction may have an easier way than the one that is given, so the rate may be too low. Its calculated uptake is at least tenfold faster on Ru(0001) by r²SCAN+rVV10 and rev-vdW-DF2, but within tenfold on the two by optB88-vdW. It's over 1 s⁻¹ on both by all 3 methods."}}, "run_times": {"about": "Measured hours of all the calculations that this pair draws on, most of which other records share. A card is a GPU.", "programs": ["dft", "dft", "PET-MAD-S 1.6.0", "simple-dftd3 1.7"], "r²SCAN+rVV10": {"core_hours": 1677.58}, "rev-vdW-DF2": {"core_hours": 219.83}, "optB88-vdW": {"core_hours": 205.07}, "HSE06-D3(BJ)": {"core_hours": 1.52, "card_hours": 0.11}, "ωB97M-V": {"core_hours": 0.38, "card_hours": 0.12}, "searches, and other runs": {"core_hours": 519.69, "card_hours": 0.24}}}